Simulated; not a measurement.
{"formula": "V7Mo3Cr2", "space_group": "I4/mmm", "property": "optical response and colour of a metal", "method": {"name": "r²SCAN", "program": "dft", "known_error": "In our tests on 21 metals, its reflectance near 633 nm missed the measured one by 4 percentage points in the median, but by 19 to 28 in copper, TiN and AuAl₂, and in an earlier test by 38 in VN."}, "notes": ["The spectrum is that of independent particles, without local fields or spin–orbit coupling. The free electrons' damping isn't calculated, but taken as 0.1 eV. The transitions between bands are smeared by 0.1 eV, and their lifetimes, which would smooth peaks and dips, are left out.", "A reflectance is a flat surface's at normal incidence, and the colour is that of its mirror reflection in daylight. They and ε are means over polarisations. The film is free-standing and has that mean ε, and the sunlight is AM1.5G. The sphere is far smaller than the wavelength, and a value for a range is a mean over photon energy. The dip is the lowest clear local minimum from 390 to 750 nm, and its place is only rough.", "These are the figures of the magnetic order that is given, and can change much with that order. The plasma energy and colour can be far off if the moments are false.", "The lowest plasmon is taken as the first energy at which ε₁ rises through zero with an ε₂ under 2, or under 5 if that zero is sharp. The strongest peak of energy loss can lie far higher. Over 8 eV ε₁ often grazes zero, so the plasmon can be many eV wide, and another zero could have counted. Its energy hasn't been tested against measurement.", "The remaining notes are on the crystal's structure and ground state.", "r²SCAN puts the magnetic metals Cr, Fe and Co too low in energy beside many of their compounds, so one that has been made can seem unstable, most of all where that element is among its competing phases.", "r²SCAN can give a metal moments that are too large, or that the real one lacks, and can choose the wrong order."], "structure": {"cell": {"a": 4.25, "c": 18.115}, "sites": [["V", "2a", 0, 0, 0], ["V", "4d", 0, 0.5, 0.25], ["V", "8g", 0, 0.5, 0.0852], ["Mo", "2b", 0, 0, 0.5], ["Mo", "4e", 0, 0, 0.3316], ["Cr", "4e", 0, 0, 0.1649]], "relaxed_in": "r²SCAN", "starting_structure": "a calculated one from the Alexandria database"}, "values": {"unscreened_plasma_energy_of_free_electrons_eV": 5.09, "least_unscreened_plasma_energy_over_polarisations_eV": 3.75, "polarisation_of_plasmon_and_onset": "across c", "lowest_plasmon_eV": 10.84, "interband_onset_eV": null, "reflectance_percent": {"450 nm": 57, "550 nm": 59, "633 nm": 58, "650 nm": 58}, "permittivity_at_633_nm": {"ε1": 2.8, "ε2": 29}, "dip_in_reflectance": {"wavelength_nm": 420, "reflectance_percent": 56}, "interband_ε2": {"0.5 eV": 112, "0.75 eV": 53, "1 eV": 42, "1.25 eV": 30, "1.5 eV": 27, "2 eV": 29, "3 eV": 25, "5 eV": 11}, "colour_CIELAB": {"L*": 81, "a*": -1, "b*": 2, "C*": 2}, "sunlight_absorbed_by_an_opaque_piece_percent": 36, "daylight_through_a_10_nm_film_percent": 15, "width_of_hyperbolic_range_eV": 0.0, "absorption_of_a_small_sphere_in_water_um2_per_um3": {"400 to 700 nm": 9.4, "700 to 1350 nm": 4.3}, "mean_interband_ε2_from_800_to_2500_nm": 46}, "ground_state": {"method": "r²SCAN", "program": "dft", "energy_above_hull_meV_per_atom": 45, "magnetic_order": "ferrimagnetic"}, "notes_on_the_results": {"notes": ["The free electrons' plasma energy is 5.09 eV (5.6 across c and 3.8 along c). The plasmon is given for light polarised across c, where the crystal conducts best. That polarisation's ε₁ first rises through zero at 1.53 eV, but with an ε₂ of 26 that is too damped to count as a plasmon. The lowest zero that is sharp, or has little loss, is the plasmon at 10.84 eV.", "Up to 8 eV, the mean ε₂ of the transitions between bands has a local peak of 4.3 at 7.5 eV. For light polarised across c, the ε₂ of the transitions between bands is already over 1 at 0.3 eV, the lowest energy that is looked at, so no onset is given. A clear window, in which it stays under 1 just above the plasmon, is looked for only where the plasmon lies under 5 eV.", "The absorption of a small sphere of it in water has no strong, clear peak between 0.5 and 5 eV, but rises to 29 μm² per μm³ by 5 eV. The sphere's plasmon needs ε₁ near −3.5 and a small ε₂.", "From 1.54 eV to 1.90 eV, ε₁ is negative for one polarisation and positive for another, and that is the widest of several such stretches. But to count as hyperbolic it has to be larger in size than ε₂ in both, and no such range is 0.05 eV wide. Within that stretch it comes nearest at 1.59 eV, where ε is 1.8 + 27i across c and −1.8 + 30i along c."]}, "run_times": {"this_property": ["r²SCAN single point with independent-particle optics (12 atoms, 512 k-points, 195 bands, k·p interpolation between the k-points, spin-polarised): 88 s on 16 vCPUs (AMD EPYC)."]}}